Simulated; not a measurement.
{"what": "The least recoil energy that knocks F off a surface, as in sputtering and in the ion step of plasma atomic layer etching", "surface": "fluorinated rutile GeO₂(110), with 5.6 terminal F and 5.6 bridging F per nm²", "kick": "It's given to the F atom, along the outward normal.", "series": "Other records change the material, its ending, the modifier, its coverage, the kicked atoms or the angle.", "method": "Born–Oppenheimer molecular dynamics in plane-wave PAW DFT, with r²SCAN in VASP, a cutoff of 400 eV and no dipole correction. It has Γ alone, Gaussian smearing of 0.08 eV, whose free energy it follows, and the PAW files F, Ge and O.", "search": "The kicked atoms are given one common velocity, and the rest start still, at 0 K. Velocity Verlet moves them on VASP's forces, with no thermostat and a time step that keeps each move under about 0.1 Å. As bonds stretch, the electrons are solved again from spin-polarised starts, and a lower state is taken. A trial near the threshold then goes back to about where that state became the lower. The energy that it still gains is added to the outward motion of the kicked atoms and their ligands. A trial ends once the leading atom has turned back, or has come clear, with whatever it carries, by 2.5 Å more than the covalent radii's sum and at least 4 Å, or by 0.8 Å less once it's over the whole slab and pulled by under 0.2 eV/Å. One that does neither in 1.6 ps or 700 steps, or that nears the slab's next image, counts as not leaving. One that is clear counts as leaving if it has energy to spare. That is its kinetic energy along the normal, less the binding that remains and the numerical drift of the total energy, of which a hot molecule, or one with atoms that weren't kicked, is charged only its rise's share. The binding comes from the slab and the fragment calculated apart, each neutral and as it stands. Kicks are tried until one that takes it off and one that doesn't lie within 6%. That assumes that a stronger kick never does less, which can fail where the atom runs into others or can take them with it. Where that seemed likely, a weaker kick was tried too.", "limits": "This is one site and one direction, and counts only the first flight. What leaves is taken to be neutral, and the electrons stay in their lowest state that was found. Their total spin is free to change, which a real flight may be too quick for, and would then cost more. There are no vibrations, which would spread the threshold, and no spin–orbit coupling, which would lower it for a heavy open-shell atom. It isn't the ion energy at which sputtering begins, since an ion passes on only part of its energy, and that has to be turned outwards.", "check_against_measurements": "Three thresholds in r²SCAN were checked against electron-beam damage. A threshold's largest part is the energy to free an atom, which was checked by 24 elements' cohesive energies, without zero-point or spin–orbit terms. In r²SCAN those are a mean of 0.36 eV (6%) off, and the differences between elements 0.51 eV (25%), of which 94% have the right sign. The three thresholds meet the marks that were set beforehand, and those differences miss theirs, of 20%. Neither check has a surface of this sort, so it's unchecked.", "slab": "F₂₄Ge₄₈O₈₄, over 107 Å². The slab was cut from the bulk crystal, with 4 trilayers, of which the lowest 2 are held. Some of the top layer's O were each exchanged for two F, at places that were sought with the learned potential PET-MAD and ranked in r²SCAN+rVV10. Its back has the same ending, which is held too. Binding on this face changes with the number of layers. On the bare slab, split water is bound about 0.1 eV (7%) more weakly than with five or six. Its lattice is r²SCAN+rVV10's, from our DFT code. Its free atoms were relaxed in r²SCAN in VASP, to a largest force of 0.03 eV/Å.", "threshold_in_r²SCAN": {"eV": 5.27, "between_eV": [5.136, 5.418], "found": "where the spare energy vanishes, by interpolation", "the_F_leaves_just_above_it_as": "F", "ratio_to_the_frozen_removal_energy": 1.07}, "the_kicked_atoms": {"about": "In r²SCAN, before the kick. Bonds are judged by distance, up to 1.25 times the covalent radii's sum, but none is counted between a compound's cations, and only one for an H on a non-metal. Bader's charges scatter by about 0.1 e between like atoms.", "kicked_mass_Da": 19.0, "depth_of_the_F_under_the_highest_atom_Å": 0.0, "bonds_to_the_rest_Å": {"F–Ge": [1.74]}, "Bader_charges_e": {"the_kicked_F": -0.65, "mean_of_the_atoms_that_hold_it": {"Ge": 2.45}}, "the_slab's_gap_on_these_k_points_eV": 2.69}, "frozen_removal_energy": {"about": "The energy to take the kicked atoms far away with every atom frozen, theirs and the slab's, as single points on the r²SCAN structure. The slab and the free atoms are each neutral, and each the lowest that a few starting spins led to. The other methods start from r²SCAN's electronic states, and only rVV10 has long-range dispersion. Nothing relaxes, so it's more than a desorption energy.", "eV": {"r²SCAN": 4.95, "r²SCAN+rVV10": 5.03, "PBEsol": 4.99, "RPBE": 4.39, "HSE06": 4.81}, "the_methods": "agree that it costs energy", "spread_eV": 0.64, "spread_%_of_r²SCAN's": 12.9, "moments_in_r²SCAN_μB": {"free F": 1, "the slab that is left": 1.0}}, "trials_in_r²SCAN": [{"kick_eV": 5.136, "outcome": "F comes clear, but would fall back", "after_fs": 113, "steps_calculated": 44, "highest_rise_Å": 2.59, "kinetic_energy_along_the_normal_eV": 0.04, "binding_that_remains_eV": 0.14, "spare_eV": -0.15, "gained_by_changes_of_spin_state_eV": 0.02, "drift_of_the_total_energy_%_of_the_kick": 1.1}, {"kick_eV": 5.418, "outcome": "F leaves", "after_fs": 75, "steps_calculated": 32, "highest_rise_Å": 2.56, "kinetic_energy_along_the_normal_eV": 0.37, "binding_that_remains_eV": 0.14, "spare_eV": 0.16, "gained_by_changes_of_spin_state_eV": 0.02, "drift_of_the_total_energy_%_of_the_kick": 1.4}, {"kick_eV": 7.229, "outcome": "F leaves", "after_fs": 42, "steps_calculated": 28, "highest_rise_Å": 2.49, "kinetic_energy_along_the_normal_eV": 2.29, "binding_that_remains_eV": 0.16, "spare_eV": 2.09, "gained_by_changes_of_spin_state_eV": 0.01, "drift_of_the_total_energy_%_of_the_kick": 0.7}], "the_slowest_flight_that_left": {"about": "In r²SCAN, after the kick of 5.418 eV. The rise, the kinetic energy and the pull are along the normal, for the centre of mass of the kicked atoms with any ligands that hung on them, less any that have broken away. Their moment is that within the PAW spheres, which hold only part of it.", "columns": ["fs", "rise_Å", "kinetic_energy_eV", "the_cell's_potential_energy_eV", "pull_back_eV_per_Å", "moment_μB"], "rows": [[7.73, 0.53, 3.67, 1.74, 4.11, 0.0], [17.91, 1.06, 1.83, 3.49, 2.84, 0.0], [32.6, 1.58, 0.89, 4.4, 1.09, 0.54], [50.59, 2.05, 0.54, 4.82, 0.49, 0.67], [74.58, 2.56, 0.37, 5.01, 0.14, 0.72]], "hardest_pull_eV_per_Å": 4.2, "at_a_rise_of_Å": 0.44, "as_F_comes_clear": {"angle_from_the_normal_deg": 0, "kinetic_energy_of_its_sideways_motion_eV": 0.0, "kinetic_energy_of_the_slab_eV": 0.11, "largest_move_of_an_atom_of_the_slab_Å": 0.19}}, "least_energy_of_a_particle_that_could_give_the_kick": {"about": "By the kinematics of one elastic head-on collision, from the r²SCAN threshold. They hold only for one direct hit from behind the atom, as by an electron that has crossed a thin foil, and aren't thresholds for a plasma's ions.", "an_ion_eV": {"He": 9.17, "Ne": 5.28, "Ar": 6.03, "Kr": 8.75, "Xe": 11.9}, "an_electron_keV": 43.8}, "tests_of_the_method": {"The frozen removal energy in r²SCAN on a shifted 2×2 mesh": {"eV": 5.11, "difference_eV": 0.16, "difference_%": 3.2}}, "structure": {"about": "In Å, with atoms counted from 0.", "cell": [[10.619, 0.0, 0.0], [3.333, 10.083, 0.0], [0.0, 0.0, 27.0]], "symbols": ["F", "F", "F", "F", "F", "F", "F", "F", "F", "F", "F", "F", "Ge", "Ge", "Ge", "Ge", "Ge", "Ge", "O", "O", "O", "O", "O", "O", "O", "O", "O", "O", "O", "O", "Ge", "Ge", "Ge", "Ge", "Ge", "Ge", "O", "O", "O", "O", "O", "O", "O", "O", "O", "O", "O", "O", "Ge", "Ge", "Ge", "Ge", "Ge", "Ge", "O", "O", "O", "O", "O", "O", "O", "O", "O", "O", "O", "O", "Ge", "Ge", "Ge", "Ge", "Ge", "Ge", "O", "O", "O", "O", "O", "O", "O", "O", "O", "O", "O", "O", "Ge", "Ge", "Ge", "Ge", "Ge", "Ge", "O", "O", "O", "O", "O", "O", "O", "O", "O", "O", "O", "O", "Ge", "Ge", "Ge", "Ge", "Ge", "Ge", "O", "O", "O", "O", "O", "O", "O", "O", "O", "O", "O", "O", "Ge", "Ge", "Ge", "Ge", "Ge", "Ge", "O", "O", "O", "O", "O", "O", "O", "O", "O", "O", "O", "O", "Ge", "Ge", "Ge", "Ge", "Ge", "Ge", "F", "F", "F", "F", "F", "F", "F", "F", "F", "F", "F", "F"], "positions": [[6.977, 5.042, 2.0], [9.302, 6.722, 2.0], [0.0, 0.0, 2.0], [4.652, 3.361, 2.0], [11.627, 8.402, 2.0], [2.326, 1.68, 2.0], [5.155, 7.562, 2.662], [2.83, 5.882, 2.662], [11.123, 4.201, 2.662], [7.48, 9.243, 2.663], [8.798, 2.521, 2.663], [6.473, 0.841, 2.663], [6.977, 5.042, 3.717], [0.0, 0.0, 3.717], [4.651, 3.361, 3.717], [9.302, 6.722, 3.717], [11.627, 8.403, 3.717], [2.326, 1.681, 3.717], [5.082, 5.214, 3.83], [7.407, 6.895, 3.83], [2.756, 3.534, 3.83], [9.733, 8.575, 3.83], [8.725, 0.173, 3.83], [11.05, 1.854, 3.83], [2.903, 8.23, 3.83], [5.228, 9.91, 3.83], [11.196, 6.55, 3.83], [4.22, 1.508, 3.831], [8.871, 4.869, 3.831], [6.546, 3.189, 3.831], [3.992, 6.722, 3.933], [1.667, 5.042, 3.933], [6.318, 8.403, 3.934], [7.635, 1.681, 3.934], [5.31, 0.0, 3.934], [9.961, 3.361, 3.934], [2.83, 5.882, 5.081], [5.155, 7.562, 5.081], [7.48, 9.243, 5.081], [11.124, 4.201, 5.081], [6.473, 0.841, 5.081], [8.798, 2.521, 5.082], [2.326, 1.681, 5.687], [6.977, 5.042, 5.687], [9.302, 6.722, 5.687], [4.651, 3.361, 5.687], [11.628, 8.402, 5.687], [0.0, 0.0, 5.687], [2.83, 5.882, 7.008], [5.155, 7.562, 7.008], [7.481, 9.243, 7.008], [6.473, 0.84, 7.008], [8.798, 2.521, 7.009], [11.124, 4.201, 7.009], [3.287, 7.699, 6.958], [5.612, 9.379, 6.957], [6.93, 2.657, 6.957], [9.255, 4.338, 6.958], [11.58, 6.018, 6.958], [4.604, 0.977, 6.957], [10.666, 2.385, 6.957], [4.698, 5.746, 6.957], [8.341, 0.704, 6.957], [7.023, 7.426, 6.957], [9.349, 9.106, 6.957], [2.373, 4.065, 6.957], [5.814, 4.201, 6.884], [1.163, 0.84, 6.883], [12.79, 9.243, 6.883], [8.139, 5.882, 6.883], [3.488, 2.521, 6.883], [10.465, 7.562, 6.883], [6.976, 5.042, 8.112], [11.627, 8.403, 8.112], [0.0, 0.0, 8.112], [2.326, 1.681, 8.112], [4.651, 3.361, 8.112], [9.302, 6.722, 8.112], [5.156, 7.561, 8.9], [2.83, 5.881, 8.9], [8.799, 2.52, 8.9], [7.481, 9.242, 8.9], [6.473, 0.84, 8.9], [11.124, 4.2, 8.9], [5.311, 0.0, 10.136], [1.668, 5.041, 10.136], [6.318, 8.402, 10.136], [3.993, 6.721, 10.136], [7.636, 1.68, 10.136], [9.961, 3.36, 10.136], [9.759, 8.539, 10.056], [2.782, 3.498, 10.056], [11.076, 1.818, 10.056], [5.108, 5.179, 10.056], [8.751, 0.137, 10.056], [7.433, 6.859, 10.056], [11.172, 6.584, 10.054], [8.846, 4.903, 10.054], [4.195, 1.543, 10.054], [6.521, 3.223, 10.054], [2.878, 8.264, 10.054], [5.203, 9.945, 10.054], [4.651, 3.361, 10.004], [9.303, 6.722, 10.003], [6.977, 5.041, 10.004], [0.001, 0.0, 10.003], [11.628, 8.402, 10.003], [2.327, 1.68, 10.003], [5.156, 7.562, 11.345], [8.799, 2.521, 11.345], [7.481, 9.242, 11.345], [2.83, 5.882, 11.345], [6.473, 0.84, 11.345], [11.124, 4.201, 11.345], [6.979, 5.04, 11.945], [9.304, 6.721, 11.945], [4.653, 3.36, 11.945], [11.63, 8.401, 11.944], [3.336, 10.082, 11.944], [2.328, 1.679, 11.945], [5.816, 4.2, 13.108], [10.467, 7.561, 13.108], [8.141, 5.881, 13.108], [12.792, 9.242, 13.107], [3.491, 2.52, 13.108], [1.165, 0.84, 13.108], [9.232, 4.372, 13.218], [6.907, 2.691, 13.218], [11.558, 6.052, 13.218], [4.581, 1.011, 13.218], [3.264, 7.732, 13.218], [5.589, 9.413, 13.218], [4.725, 5.71, 13.216], [7.051, 7.39, 13.216], [9.376, 9.071, 13.216], [2.4, 4.029, 13.216], [8.368, 0.669, 13.216], [10.694, 2.349, 13.216], [2.832, 5.88, 13.328], [7.483, 9.241, 13.328], [6.475, 0.839, 13.328], [11.126, 4.2, 13.328], [5.157, 7.561, 13.328], [8.8, 2.519, 13.328], [6.979, 5.041, 14.384], [9.304, 6.722, 14.384], [4.654, 3.361, 14.384], [11.63, 8.402, 14.383], [3.336, 10.082, 14.383], [2.328, 1.68, 14.384], [2.837, 5.882, 15.067], [7.488, 9.242, 15.066], [6.48, 0.84, 15.067], [5.162, 7.562, 15.066], [11.131, 4.201, 15.066], [8.805, 2.521, 15.067]], "held_atoms": [0, 1, 2, 3, 4, 5, 6, 7, 8, 9, 10, 11, 12, 13, 14, 15, 16, 17, 18, 19, 20, 21, 22, 23, 24, 25, 26, 27, 28, 29, 30, 31, 32, 33, 34, 35, 36, 37, 38, 39, 40, 41, 42, 43, 44, 45, 46, 47, 48, 49, 50, 51, 52, 53, 54, 55, 56, 57, 58, 59, 60, 61, 62, 63, 64, 65, 66, 67, 68, 69, 70, 71, 72, 73, 74, 75, 76, 77], "kicked_atoms": [150], "direction_of_the_kick": [0, 0, 1], "moves_of_over_0.2_Å_by_the_end_of_the_trial_at_5.418_eV": {"F 150": [0.0, 0.0, 2.56]}}, "run_times": ["r²SCAN relaxation in VASP (156 atoms): 876 s on 32 vCPUs (AMD EPYC).", "single point in VASP (r²SCAN), 7 runs (155 to 156 atoms): 166 to 508 s each on 32 vCPUs (AMD EPYC, Intel Xeon).", "single points of a free atom or molecule in VASP, in several spin states (r²SCAN) (1 atoms): 45 s on 16 vCPUs (AMD EPYC).", "a leg of a r²SCAN trajectory in VASP, 5 runs (156 atoms): 2,041 to 4,914 s each on 32 vCPUs (AMD EPYC).", "single points in VASP (r²SCAN, r²SCAN+rVV10, PBEsol, RPBE), 2 runs (155 to 156 atoms): 251 to 374 s each on 32 vCPUs (AMD EPYC).", "single points of a free atom or molecule in VASP, in several spin states (r²SCAN, r²SCAN+rVV10, PBEsol, RPBE) (1 atoms): 59 s on 16 vCPUs (AMD EPYC).", "r²SCAN single point in VASP, with Bader's charges by critic2 (156 atoms): 171 s on 32 vCPUs (AMD EPYC).", "single points in VASP (r²SCAN, HSE06), 2 runs (155 to 156 atoms): 1,412 to 2,546 s each on 32 vCPUs (AMD EPYC, Intel Xeon).", "single points of a free atom or molecule in VASP, in several spin states (r²SCAN, HSE06) (1 atoms): 47 s on 16 vCPUs (AMD EPYC)."]}